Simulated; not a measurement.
{"step": "CCHCHCCHCHCHCO* → CHCHCHCCHCHC* + CO*", "face": "Rh(211)", "about": "Part of a network of reactions for the thermal atomic layer deposition of Rh on itself. The slab was cut from the crystal at rev-vdW-DF2's lattice (a = 3.811 Å), and is 8.4 Å thick, with its lowest 50% of atoms held. It has (111) terraces three atoms wide, between (100) steps. In rev-vdW-DF2's tests of this slab with Cl, CO and an adatom, a finer k-mesh than the energies' moved an energy of adsorption by up to 0.02 eV (1.3%), a wider cell (where the site was the same) by 0.006 eV (0.4%), and more held layers by 0.03 eV (1.7%), where the percentages are of those energies' mean size. The clean slab has no moment in rev-vdW-DF2, but r²SCAN+rVV10 has a magnetic state that is 2 meV an atom lower, which isn't used.", "method": "Plane-wave PAW DFT in our DFT code. rev-vdW-DF2 made the structures and vibrations, from starts that learned potentials proposed, and r²SCAN+rVV10, optB88-vdW and RPBE are single points on those structures. optB88-vdW is close kin to rev-vdW-DF2, so their agreement shows little, and RPBE has no dispersion, so it binds large fragments too weakly. A star marks what is adsorbed. Each fragment is alone in its cell on a clean face, where a film that grows is crowded and rough. Energies are electronic, with no zero-point energy unless they say so. The slab is Rh72, with its lowest 36 atoms held, in a cell of 1.07 nm² by 25 Å, with a dipole correction. Its k-mesh is 2×2 shifted for structures and 3×3 for energies, which are extrapolated from a Gaussian smearing of 0.2 eV. Each energy had a search for lower electronic states. rev-vdW-DF2's also tested for a magnet, and the other methods have spin only where it found one. Wavenumbers are with the slab held still, so by the reduced mass the stretch of a bond to one of its atoms is too low, by up to about half where that atom is much the lighter. Reactants and products are each at their lowest found, and apart, from runs that aren't among those timed here. Atoms count as bonded within 1.22 times the sum of their covalent radii plus 0.1 Å, and hollows of different stacking aren't told apart.", "search": "The learned potential PET-MAD began 18 scans and 40 guesses with the bonds half made, and refined the lowest, which it also tried at 24 other places. Another learned potential climbed from 32 copies of the lowest tops. DFT tried 2 of the lowest paths, and a lower one may exist. Moves between sites and conformers are taken to be faster than the step. One calculator jumped between all these structures, which is the likely cause of any warning on its trajectory's energy.", "known_errors": ["Against 15 barriers of small molecules on Ru, Rh, Ir and NiAl, derived from measurements (three are those of functionals that match molecular beams, one of them RPBE), the mean absolute error was 0.41 eV (46% of the mean size) in rev-vdW-DF2, 0.50 (55%) in r²SCAN+rVV10, 0.35 (39%) in optB88-vdW and 0.16 (18%) in RPBE. On average rev-vdW-DF2 put the 7 from the gas 0.56 eV (77%) too low, the 5 splittings on the surface 0.29 eV (31%) too low and the 3 recombinations 0.28 eV (22%) too high. In rev-vdW-DF2, 29 differences between them of over 0.2 eV (0.87 on average) were 58% off, and 86% had the right sign. So rev-vdW-DF2 missed our pass mark (0.2 eV and 25%, with differences under 50% off and 85% right in sign). RPBE met it. Trends between faces are barely tested. No measured case had a halogen, a precursor or a large ligand, or was on Mo or a silicide.", "A random 162 steps were searched again on PET-MAD alone, about three times as hard and from another seed. In rev-vdW-DF2 its top was over 0.1 eV lower (about 14% of a typical barrier) in 24, and that much higher in 11. Only 10 of the lower ones were converged saddles that lead to the products, and those were at most 0.5 eV lower.", "As a test of the program alone, VASP made r²SCAN+rVV10 single points on the same structures for 1099 steps of smaller fragments without spin. Its barriers differed from our DFT code's by a mean 0.004 eV (0.6% of their mean size), and by at most 0.03."], "outcome": "The top is a saddle that was converged on DFT's forces, with a negative curvature along its mode. DFT relaxations from its two sides gave the structures before and after it. Those could stop at 0.05 eV/Å, so either may be a shelf and no true minimum.", "top_above_the_reactants_eV": {"rev-vdW-DF2": 0.33, "r²SCAN+rVV10": 0.33, "optB88-vdW": 0.3, "RPBE": 0.25, "range": "0.08 eV, 26% of their mean size (0.03 eV without RPBE)"}, "reaction_energy_eV": {"rev-vdW-DF2": -1.1, "r²SCAN+rVV10": -1.18, "optB88-vdW": -1.11, "RPBE": -1.25, "range": "0.15 eV, 13% of their mean size (0.08 eV without RPBE)", "signs": "agree"}, "rates": {"about": "By transition-state theory, at kT/h over the highest in free energy of the top and the two sides, with no tunnelling, diffusion or count of equivalent paths. Where two fragments meet, a constant is per site, and is to be multiplied by both coverages. The adsorbate's atoms vibrate harmonically on a rigid slab, with imaginary modes and those under 50 cm⁻¹ raised to that, which understates the entropy of what is loosely bound.", "°C": [200, 300, 400], "forward": {"rev-vdW-DF2_zero_point_change_to_the_top_eV": -0.04, "rev-vdW-DF2_prefactor_over_the_top_at_300_°C_per_s": "2.7e+13", "log10_rate_constant_per_s": {"rev-vdW-DF2": [10.2, 10.8, 11.3], "r²SCAN+rVV10": [10.3, 10.9, 11.3], "optB88-vdW": [10.6, 11.2, 11.5], "RPBE": [11.1, 11.5, 11.9], "range": [0.9, 0.7, 0.6], "range_without_RPBE": [0.4, 0.4, 0.2]}}, "backward": {"rev-vdW-DF2_zero_point_change_to_the_top_eV": 0.05, "rev-vdW-DF2_prefactor_over_the_top_at_300_°C_per_s": "2.8e+12", "log10_rate_constant_per_s": {"rev-vdW-DF2": [-3.4, -0.6, 1.3], "r²SCAN+rVV10": [-4.2, -1.3, 0.7], "optB88-vdW": [-3.1, -0.4, 1.5], "RPBE": [-4.2, -1.3, 0.8], "range": [1.1, 0.9, 0.8], "range_without_RPBE": [1.1, 0.9, 0.8]}}}, "in_rev-vdW-DF2": {"apart": {"CCHCHCCHCHCHCO*": "C to 3 Rh (×2); C to 1 Rh (×5); C to 2 Rh; O to 1 Rh", "CHCHCHCCHCHC*": "C to 3 Rh (×2); C to 1 Rh (×4); C to 2 Rh; H to 1 Rh", "CO*": "C to 2 Rh"}, "along_the_path": {"before": {"eV_against_the_top_on_the_structures_mesh": -0.32, "parting_C11–C13_Å": 1.52, "bonded": "C to 3 Rh; C to 1 Rh (×6); C to 2 Rh"}, "top": {"eV_against_the_top_on_the_structures_mesh": 0.0, "parting_C11–C13_Å": 1.79, "bonded": "C to 3 Rh; C to 1 Rh (×5); C to 2 Rh (×2)"}, "after": {"eV_against_the_top_on_the_structures_mesh": -1.41, "parting_C11–C13_Å": 3.0, "bonded": "C to 3 Rh (×3); C to 1 Rh (×4); C to 2 Rh; H to 1 Rh"}}, "at_the_top": {"bonds_to_the_slab_Å": {"C1–Rh(s)": [1.97, 1.99, 2.0], "C2–Rh(s)": [2.31], "C4–Rh(s)": [2.26], "C6–Rh(s)": [2.05, 2.07], "C7–Rh(s)": [2.27], "C9–Rh(s)": [2.14], "C11–Rh(s)": [2.11, 2.3], "C13–Rh(s)": [1.86]}, "own_bonds_Å": {"C1–C2": 1.44, "C2–C4": 1.42, "C4–C6": 1.46, "C6–C7": 1.44, "C7–C9": 1.44, "C9–C11": 1.48, "C11–C13": 1.79, "C13–O14": 1.18}, "bader_charge_e": -0.89, "bader_charges_e": {"C1": -0.33, "C2": -0.06, "C4": -0.07, "C6": -0.18, "C7": -0.08, "C9": -0.06, "C11": -0.2, "C13": 0.94, "O14": -1.1}, "work_function_eV": {"clean": 5.15, "with_it": 4.69}, "d_band_centre_of_the_bonded_atoms_when_clean_eV": -1.78, "largest_move_of_a_slab_atom_Å": 0.3, "wavenumbers_cm-1": "393i 71 132 148 237 274 308 335 359 370 394 402 435 466 472 491 572 593 657 703 756 787 857 863 913 932 994 1074 1108 1148 1171 1198 1315 1329 1367 1382 1830 2781 2971 3002 3007 3032", "structure_Å": "C1 0.00 0.00 0.20; C2 -0.66 -0.82 1.18; H3 -1.34 -0.33 1.88; C4 -0.19 -2.13 1.50; H5 -0.46 -2.52 2.49; C6 0.93 -2.80 0.85; C7 1.51 -3.90 1.59; H8 1.03 -4.15 2.55; C9 2.83 -4.45 1.40; H10 3.20 -5.05 2.25; C11 3.88 -3.68 0.71; H12 4.89 -4.01 1.06; C13 3.85 -2.03 1.41; O14 3.80 -1.80 2.56; Rh(s) -0.65 -0.83 -1.50; Rh(s) -0.31 1.76 -0.64; Rh(s) 1.82 0.07 -0.60; Rh(s) -1.95 -2.41 0.12; Rh(s) 1.45 -2.52 -1.13; Rh(s) -0.06 -4.40 0.03; Rh(s) 2.14 -5.96 0.05; Rh(s) 3.57 -4.22 -1.31; Rh(s) 3.92 -1.67 -0.42"}}, "run_times": ["a search for a fragment's poses with the learned potential PET-MAD (86 atoms): 680 s on 16 vCPUs (AMD EPYC).", "a search for a step's saddles with the learned potential PET-MAD (86 atoms): 1,139 s on 16 vCPUs (AMD EPYC).", "rev-vdW-DF2 search for a saddle and its ends in our DFT code, with the learned potential PET-MAD choosing the steps, 2 runs (86 atoms): 439 to 624 s each on 16 vCPUs (AMD EPYC).", "rev-vdW-DF2 relaxation of a slab in our DFT code (72 atoms): 34 s on 16 vCPUs (AMD EPYC).", "rev-vdW-DF2 single point on a slab in our DFT code, with a search for lower electronic states, 3 runs (72 to 86 atoms): 25 to 639 s each on 16 vCPUs (AMD EPYC, Intel Xeon).", "r²SCAN+rVV10 single point on a slab in our DFT code, with a search for lower electronic states, 2 runs (72 to 86 atoms): 122 to 277 s each on 16 vCPUs (AMD EPYC, Intel Xeon).", "optB88-vdW single point on a slab in our DFT code, with a search for lower electronic states, 2 runs (72 to 86 atoms): 38 to 125 s each on 16 vCPUs (AMD EPYC).", "RPBE single point on a slab in our DFT code, with a search for lower electronic states, 2 runs (72 to 86 atoms): 29 to 48 s each on 16 vCPUs (AMD EPYC).", "searches for saddles and their ends with a learned potential, and not DFT (86 atoms): 29 s on one shared H100.", "rev-vdW-DF2 force constants of an adsorbate by finite differences in our DFT code, 3 runs (86 atoms): 559 to 1,487 s each on 16 vCPUs (AMD EPYC, Intel Xeon)."]}